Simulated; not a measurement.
{"series": "Core levels after a step on α-cristobalite SiO₂(101) with 4.9 single silanols per nm²: VL₄ binds at O–H and loses L as HL", "what_changes": "the ligand L", "about": "These values are gathered from the members' own records, and the series may have further members that aren't given here. A pair of members is compared in the methods that have both. The methods disagree on it if two put it in opposite orders, each by more than any stated margin, and it's otherwise too close to tell if one is within that margin. Signs are counted likewise. A percentage is null where the mean size is within the margin. Agreement between methods doesn't show that they're right.", "quantities": [{"quantity": "V 2p3/2 binding energy from the clean face's vacuum level, in eV", "methods_and_checks": ["Plane-wave PAW DFT in VASP 6.6.1, as the difference of total energies with and without a core hole, corrected on a surface for the hole's periodic images. Each functional takes the same structure, which r²SCAN+rVV10 in our DFT code relaxed, mostly from a learned potential's proposal. Each element's binding energies are tied to one measured line, so the functionals' agreement on their size shows little, and it's their changes between members that test them. The runs have a frozen core, and on our test molecules r²SCAN's 2p shifts of Al, Si, P and S were on average 6 to 7% larger than all-electron PySCF's, by up to 0.6 eV, and some metals' were off by as large a share or more. A small shift whose initial- and final-state parts nearly cancel can be off by a larger one. A member with unlike atoms of an element gives the sort that its note names. Unless the quantity names an element, that atom can be of another element from one member to the next, as the one that binds comes first. Outside metals each face has its own zero, its vacuum level, so a change of binding energy between faces includes that of their potentials, and spectra wouldn't show it as it stands. Members can differ in their site and coverage, and their own records have the known errors."], "members": [{"member": "Cl", "note": "2p3/2 of V in Cl3V, bonded to 3 Cl, and to 2 O of the surface; its own record has a doubt; its sort is unchecked against measurements. Its energy was slow to settle, probably as electrons drifted into a level that the hole pulls down, so every functional's value may include some or all of that transfer. Its values, but for PBEsol's, are from a second start, which stops sooner, with less transfer of electrons, and where a transfer is real the first may be the better.", "HSE06": 522.55, "PBEsol": 522.09}, {"member": "NMe₂", "note": "2p3/2 of V in C6H18N3V, bonded to 3 N, and to O of the surface; its own record has a doubt; its sort is unchecked against measurements", "r²SCAN": 520.11, "HSE06": 519.78, "PBEsol": 519.87}]}, {"quantity": "shift from the substrate's own line, of a surface atom that the species has changed, in eV", "methods_and_checks": ["Plane-wave PAW DFT in VASP 6.6.1, as the difference of total energies with and without a core hole, corrected on a surface for the hole's periodic images. Each functional takes the same structure, which r²SCAN+rVV10 in our DFT code relaxed, mostly from a learned potential's proposal. Each element's binding energies are tied to one measured line, so the functionals' agreement on their size shows little, and it's their changes between members that test them. The runs have a frozen core, and on our test molecules r²SCAN's 2p shifts of Al, Si, P and S were on average 6 to 7% larger than all-electron PySCF's, by up to 0.6 eV, and some metals' were off by as large a share or more. A small shift whose initial- and final-state parts nearly cancel can be off by a larger one. A member with unlike atoms of an element gives the sort that its note names. Unless the quantity names an element, that atom can be of another element from one member to the next, as the one that binds comes first. Outside metals each face has its own zero, its vacuum level, so a change of binding energy between faces includes that of their potentials, and spectra wouldn't show it as it stands. Members can differ in their site and coverage, and their own records have the known errors."], "members": [{"member": "Cl", "note": "1s of surface O bonded to Si, and to V of the species; its sort is unchecked against measurements", "r²SCAN": -0.43, "HSE06": -0.4, "PBEsol": -0.39}, {"member": "NMe₂", "note": "1s of surface O bonded to Si, and to V of the species; its sort is unchecked against measurements", "r²SCAN": -1.59, "HSE06": -1.58, "PBEsol": -1.52}], "agreement": {"margin": 0.1, "all methods": {"on_each_member's_sign": {"agree": 2, "disagree": 0}, "on_each_pair's_order": {"agree": 1, "disagree": 0}}, "HSE06 against r²SCAN": {"on_each_member's_sign": {"agree": 2, "disagree": 0}, "on_each_pair's_order": {"agree": 1, "disagree": 0}, "mean_difference": 0.02, "mean_absolute_difference_as_percent_of_the_mean_size": 2.0, "mean_absolute_difference_in_changes_between_members_as_percent_of_their_mean_size": 1.7}, "PBEsol against r²SCAN": {"on_each_member's_sign": {"agree": 2, "disagree": 0}, "on_each_pair's_order": {"agree": 1, "disagree": 0}, "mean_difference": 0.055, "mean_absolute_difference_as_percent_of_the_mean_size": 5.4, "mean_absolute_difference_in_changes_between_members_as_percent_of_their_mean_size": 2.6}}}]}